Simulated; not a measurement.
{"formula": "Ni3Pb2Se2", "space_group": "R-3m", "property": "optical response and colour of a metal", "method": {"name": "r²SCAN", "program": "dft", "known_error": "In our tests on 21 metals, its reflectance near 633 nm missed the measured one by 4 percentage points in the median, but by 19 to 28 in copper, TiN and AuAl₂, and in an earlier test by 38 in VN."}, "notes": ["The spectrum is that of independent particles, without local fields or spin–orbit coupling. The free electrons' damping isn't calculated, but taken as 0.1 eV. The transitions between bands are smeared by 0.1 eV, and their lifetimes, which would smooth peaks and dips, are left out.", "A reflectance is a flat surface's at normal incidence, and the colour is that of its mirror reflection in daylight. They and ε are means over polarisations. The film is free-standing and has that mean ε, and the sunlight is AM1.5G. The sphere is far smaller than the wavelength, and a value for a range is a mean over photon energy. The dip is the lowest clear local minimum from 390 to 750 nm, and its place is only rough.", "These are the figures of the magnetic order that is given, and can change much with that order. The plasma energy and colour can be far off if the moments are false.", "The lowest plasmon is taken as the first energy at which ε₁ rises through zero with an ε₂ under 2, or under 5 if that zero is sharp. The strongest peak of energy loss can lie far higher. Over 8 eV ε₁ often grazes zero, so the plasmon can be many eV wide, and another zero could have counted. Its energy hasn't been tested against measurement."], "caution": "The crystal's structure or ground state is in some doubt; see the notes after the results.", "values": {"unscreened_plasma_energy_of_free_electrons_eV": 2.33, "least_unscreened_plasma_energy_over_polarisations_eV": 2.07, "polarisation_of_plasmon_and_onset": "across c", "lowest_plasmon_eV": 15.11, "interband_onset_eV": null, "reflectance_percent": {"450 nm": 50, "550 nm": 50, "633 nm": 48, "650 nm": 48}, "permittivity_at_633_nm": {"ε1": 6.7, "ε2": 19}, "dip_in_reflectance": {"wavelength_nm": 700, "reflectance_percent": 48}, "interband_ε2": {"0.5 eV": 55, "0.75 eV": 37, "1 eV": 25, "1.25 eV": 20, "1.5 eV": 19, "2 eV": 19, "3 eV": 12, "5 eV": 9.7}, "colour_CIELAB": {"L*": 76, "a*": -2, "b*": 0, "C*": 2}, "sunlight_absorbed_by_an_opaque_piece_percent": 49, "daylight_through_a_10_nm_film_percent": 24, "width_of_hyperbolic_range_eV": 0.0, "absorption_of_a_small_sphere_in_water_um2_per_um3": {"400 to 700 nm": 14, "700 to 1350 nm": 5.8}, "mean_interband_ε2_from_800_to_2500_nm": 29}, "structure": {"cell": {"a": 5.657, "c": 14.326}, "sites": [["Ni", "9d", 0.5, 0, 0.5], ["Pb", "3a", 0, 0, 0], ["Pb", "3b", 0, 0, 0.5], ["Se", "6c", 0, 0, 0.2782]], "relaxed_in": "r²SCAN", "starting_structure": "a measured one from the Crystallography Open Database"}, "ground_state": {"method": "r²SCAN", "program": "dft", "energy_above_hull_meV_per_atom": 115, "magnetic_order": "ferromagnetic", "kind_of_order_is_decided_in_this_method": false}, "notes_on_the_results": {"notes": ["The free electrons' plasma energy is 2.33 eV (2.4 across c and 2.1 along c). The plasmon is given for light polarised across c, where the crystal conducts best. That polarisation's ε₁ first rises through zero at 0.86 eV, but with an ε₂ of 33 that is too damped to count as a plasmon. The lowest zero that is sharp, or has little loss, is the plasmon at 15.11 eV.", "Up to 8 eV, the mean ε₂ of the transitions between bands has a local peak of 11 at 4.7 eV. For light polarised across c, the ε₂ of the transitions between bands is already over 1 at 0.3 eV, the lowest energy that is looked at, so no onset is given. A clear window, in which it stays under 1 just above the plasmon, is looked for only where the plasmon lies under 5 eV.", "At 633 nm, depending on the polarisation, it reflects 51% across c and 42% along c, a contrast of 9 points.", "The absorption of a small sphere of it in water has no strong, clear peak between 0.5 and 5 eV, but rises to 54 μm² per μm³ by 5 eV. The sphere's plasmon needs ε₁ near −3.5 and a small ε₂.", "From 2.38 eV to 3.98 eV, ε₁ is negative for one polarisation and positive for another, and that is the widest of several such stretches. But to count as hyperbolic it has to be larger in size than ε₂ in both, and no such range is 0.05 eV wide. Within that stretch it comes nearest at 3.77 eV, where ε is −1.7 + 8.0i across c and 2.1 + 10i along c.", "The remaining notes are on the crystal's structure and ground state.", "The magnetic order is undecided, since the lowest states are too close to rank with confidence. DFT often gives a metal weak moments that the real one lacks, so this one's may not be real.", "The moments vanish in a run with spin–orbit coupling, so the magnetic order that is given may exist only without it."]}, "run_times": {"this_property": ["r²SCAN single point with independent-particle optics (7 atoms, 9×9×9 k-mesh, 54 empty bands, spin-polarised): 32 min on 16 vCPUs (AMD EPYC)."]}}